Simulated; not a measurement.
{"formula": "Be3(AsO4)2·2H2O", "space_group": "C2/c", "property": "band gap", "method": {"name": "HSE06, without phonons or spin–orbit coupling, but for the values that name the coupling", "program": "dft"}, "values": {"band_gap_eV": 6.45, "gap_type": "direct", "valence_top_at": "Γ", "conduction_bottom_at": "Γ", "least_direct_gap_eV": 6.45, "band_gap_with_spin_orbit_eV": 6.45}, "structure": {"cell": {"a": 16.351, "b": 4.655, "c": 9.877, "beta": 93.78}, "sites": [["Be", "4e", 0, 0.1916, 0.25], ["Be", "8f", 0.2472, 0.0543, 0.1611], ["H", "8f", 0.0647, 0.3983, 0.6909], ["H", "8f", 0.0935, 0.3316, 0.1052], ["As", "8f", 0.1545, 0.0522, 0.4018], ["O", "8f", 0.0479, 0.418, 0.1519], ["O", "8f", 0.0609, 0.0224, 0.8337], ["O", "8f", 0.1645, 0.0751, 0.0606], ["O", "8f", 0.1764, 0.4024, 0.3995], ["O", "8f", 0.2244, 0.1108, 0.8021]], "relaxed_in": "r²SCAN", "starting_structure": "a measured one from the Crystallography Open Database"}, "ground_state": {"method": "r²SCAN", "program": "dft", "energy_above_hull_meV_per_atom": 0, "band_gap_eV": 5.17, "magnetic_order": "none"}, "notes_on_the_results": {"notes": ["Spin–orbit coupling doesn't change the gap in r²SCAN on this structure, and so is taken not to change HSE06's."], "on_the_method": {"known_error": "In our tests on 19 crystals other than halides to which it gave over 6 eV, HSE06 missed the measured gap, mostly an edge of absorption, by 0.65 eV on average, and was usually too narrow."}}, "run_times": {"this_property": ["HSE06 single point with band energies (38 atoms, 16 k-points, bands at 4 k-points): 21 s on 16 vCPUs (AMD EPYC).", "r²SCAN+SOC single point with band energies (38 atoms, 30 k-points, with a search for the band edges over many further k-points): 23 s on 16 vCPUs (AMD EPYC).", "Together these used 12 vCPU-minutes.", "Of these, the runs added for a study of the band edges with spin–orbit coupling (methods run: r²SCAN+SOC) used 6.1 vCPU-minutes.", "A calculation may also rest on runs that weren't added for it."]}}